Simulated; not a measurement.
{"formula": "C7H6ClNO5", "space_group": "P-1", "property": "relaxed structure and formation energy", "method": {"name": "r²SCAN+rVV10", "program": "dft", "known_error": "On molecular and organic crystals with hydrogen in our tests, none with a Hubbard U, it put 14 formation energies 0.1 eV per atom below their measured enthalpies, and made volumes 5% too small, on average. Its competing phases and elements may have used any of our builds. Put on one zero, their energies agreed within 0.13 meV per atom in nine of ten, but about one magnetic run in fifty ended in another state."}, "notes": ["The hull is built from a list of measured and predicted phases of these elements, in the same method. Most of those were relaxed by a learned potential and then loosely by DFT, which in a few left the potential's cell as it was.", "The formation energy leaves out zero-point energy, which matters with so much hydrogen.", "The cohesive energy is relative to free atoms, and not to free molecules.", "An organic compound can lie far above the hull and still keep, since its bonds change only over high barriers.", "The groups are judged by their atoms' distances, and leave out bonds to metals.", "A label such as C1 counts that element's sites, in the structure's order.", "The formation energy is relative to graphite, H₂ molecules, O₂ molecules, N₂ molecules and Cl₂ molecules.", "Our list of phases has no other structure of this formula, so none was compared.", "In a crystal of molecules, the gap in r²SCAN+rVV10 was typically 35 to 45% narrower than by G₀W₀ in our tests."], "structure": {"cell": {"a": 7.098, "b": 7.848, "c": 8.328, "alpha": 116.76, "beta": 96.64, "gamma": 93.1}, "sites": [["C", "2i", 0.008, 0.0882, 0.3137], ["C", "2i", 0.0805, 0.4091, 0.6574], ["C", "2i", 0.0964, 0.7052, 0.4017], ["C", "2i", 0.1277, 0.8675, 0.5718], ["C", "2i", 0.1811, 0.205, 0.3775], ["C", "2i", 0.2225, 0.3626, 0.5485], ["C", "2i", 0.2559, 0.6593, 0.2928], ["H", "2i", 0.0185, 0.0343, 0.82], ["H", "2i", 0.2619, 0.9587, 0.6146], ["H", "2i", 0.3601, 0.4491, 0.5946], ["H", "2i", 0.3699, 0.3507, 0.9976], ["H", "2i", 0.3995, 0.1416, 0.9437], ["H", "2i", 0.4518, 0.7765, 0.2168], ["O", "2i", 0.2799, 0.0476, 0.0984], ["O", "2i", 0.297, 0.4959, 0.211], ["O", "2i", 0.3476, 0.812, 0.2985], ["O", "2i", 0.3899, 0.2318, 0.8936], ["O", "2i", 0.4918, 0.2363, 0.329], ["N", "2i", 0.328, 0.1606, 0.261], ["Cl", "2i", 0.1344, 0.6078, 0.8683]], "relaxed_in": "r²SCAN+rVV10", "before_relaxation": {"source": "a measured one from the Crystallography Open Database", "space_group": "P-1", "cell": {"a": 7.287, "b": 7.94, "c": 8.552, "alpha": 117.58, "beta": 95.8, "gamma": 93.48}, "sites": [["C", "2i", 0.0077, 0.0929, 0.3153], ["C", "2i", 0.0784, 0.409, 0.6562], ["C", "2i", 0.095, 0.703, 0.4029], ["C", "2i", 0.1266, 0.8626, 0.5724], ["C", "2i", 0.1773, 0.2074, 0.3799], ["C", "2i", 0.2178, 0.3634, 0.5489], ["C", "2i", 0.2507, 0.6561, 0.2931], ["H", "2i", 0.0157, 0.0123, 0.8017], ["H", "2i", 0.2422, 0.942, 0.6112], ["H", "2i", 0.3369, 0.4366, 0.5901], ["H", "2i", 0.382, 0.328, 0.979], ["H", "2i", 0.418, 0.154, 0.941], ["H", "2i", 0.428, 0.778, 0.233], ["O", "2i", 0.278, 0.049, 0.1051], ["O", "2i", 0.2908, 0.4954, 0.2101], ["O", "2i", 0.3394, 0.81, 0.3006], ["O", "2i", 0.4015, 0.229, 0.8945], ["O", "2i", 0.4827, 0.2372, 0.3323], ["N", "2i", 0.3232, 0.1619, 0.2645], ["Cl", "2i", 0.1308, 0.6051, 0.8662]]}}, "values": {"formation_energy_eV_per_atom": -0.422, "energy_above_hull_meV_per_atom": 365, "cohesive_energy_eV_per_atom": 4.84, "band_gap_eV": 2.35, "gap_is_direct": false, "least_direct_gap_eV": 2.43, "density_g_per_cm3": 1.79, "volume_Å3_per_atom": 10.21, "magnetic_order": "none", "covalent_groups_of_non_metals_per_formula_unit": {"C7H4ClNO4": 1, "H2O": 1}, "dimensions_of_bonding": 0, "is_polar": false, "nearest_neighbours_Å": {"H–O": 0.97, "C–H": 1.08, "C–O": 1.22, "O–N": 1.22, "C–C": 1.38, "C–Cl": 1.73}, "neighbours": {"C1, C4 and C6": "1 H at 1.08 Å and 2 C at 1.38 to 1.40 Å (C–C–C 118 to 121°)", "C2": "2 C at 1.39 and 1.40 Å (121° apart) and 1 Cl at 1.73 Å", "C3": "3 C (2 at 1.40 and 1 at 1.49 Å)", "C5": "2 C at 1.39 Å and 1 N at 1.46 Å", "C7": "2 O at 1.22 and 1.31 Å (125° apart) and 1 C at 1.49 Å", "H1, H2 and H3": "1 C at 1.08 Å", "H4 and H5": "1 O at 0.97 to 0.98 Å, facing 1 O at 1.78 to 1.99 Å (O–H···O 143 to 157°)", "H6": "1 O at 1.03 Å, facing 1 O at 1.52 Å (O–H···O 168°)", "O1 and O5": "1 N at 1.22 to 1.23 Å", "O2": "1 C at 1.22 Å", "O3": "1 H at 1.03 Å and 1 C at 1.31 Å", "O4": "2 H at 0.97 and 0.98 Å (103° apart)", "N": "2 O at 1.22 and 1.23 Å (124° apart) and 1 C at 1.46 Å", "Cl": "1 C at 1.73 Å"}, "lowest_mixture_of_other_formulas": [{"formula": "CO2", "space_group": "Pa-3", "share_of_atoms": 0.3, "formation_energy_eV_per_atom": -1.384, "structure_is_from": "the Materials Project"}, {"formula": "NH4Cl", "space_group": "P-43m", "share_of_atoms": 0.3, "formation_energy_eV_per_atom": -0.706, "structure_is_from": "the Materials Project"}, {"formula": "C", "share_of_atoms": 0.25}, {"formula": "H2O", "space_group": "R-3", "share_of_atoms": 0.15, "formation_energy_eV_per_atom": -1.067, "structure_is_from": "the Materials Project"}], "energy_above_that_mixture_meV_per_atom": 365}, "measured": ["Measured at 118 K: a = 7.287 Å, b = 7.940 Å, c = 8.552 Å, α = 117.58°, β = 95.80° and γ = 93.48° (Aitipamula et al., CrystEngComm, 2011; COD 7205315). The relaxed volume is 5.7% smaller. In the measured cell, the relaxed fractional coordinates put every atom but H within 0.09 Å of its measured place, and every H within 0.23 Å. A measured place of H is often rough, above all where it was found with X-rays, which hardly see H and put it too near the atom that it is bonded to.", "Measured: volume 10.83 Å³/atom (118 K, diffraction)."], "notes_on_the_results": {"notes": ["DFT reaches this structure both by itself and after a learned potential has taken the relaxation's first steps. No distortion of lower symmetry was looked for, except any that an order of spins or orbitals brings, so the crystal may be unstable against one.", "Its volume ends 6% smaller than in the measured structure from which it began. The calculation leaves out thermal and zero-point expansion.", "The strongest bonds, judged by their lengths, form separate C₇H₄O₄NCl and H₂O groups, and the shortest contact between those is H–O at 1.52 Å. Between atoms other than H it is O–O at 2.53 Å.", "No moments survive from a start with parallel spins.", "The band gap is indirect, from the zone-boundary point k = (0.5, −0.5, 0) to the zone-boundary point k = (0.5, 0, −0.5). The least direct gap lies at a point near k = (−0.55, 0.37, 0.11). Here k is in the reciprocal axes of the conventional cell."]}, "run_times": {"relaxation_and_ground_state": ["The learned potential PET-MAD, first guess at the structure, which DFT may not use (40 atoms): 34 s on 4 vCPUs (AMD EPYC).", "r²SCAN+rVV10 single point, 2 runs (40 atoms, spin-polarised): 11 s (3×3×3 k-mesh) and 11 s (36 k-points) on 16 vCPUs (AMD EPYC).", "r²SCAN+rVV10 relaxation, 5 runs (40 atoms): from 10 s (36 k-points, 2 steps) to 28 s (3×3×3 k-mesh, 14 steps) on 16 vCPUs (AMD EPYC), summing to 90 s.", "r²SCAN+rVV10 single point with band energies, 3 runs (40 atoms, 36 k-points): from 9 s (bands at 30 k-points) to 15 s (bands at 118 k-points) on 16 vCPUs (AMD EPYC), summing to 35 s.", "Together these used 41 vCPU-minutes."]}}